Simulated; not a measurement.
{"formula": "Fe5Si3O12", "space_group": "Cc", "property": "Bader charges", "method": {"name": "r²SCAN+U (U = 2.5 eV on Fe), with Bader's analysis of the density", "program": "our DFT code", "known_error": "In our tests on over 100 crystals, our DFT code's and VASP's mean charges of an element differed by 0.01 e in the median, and by about 0.3 e at most, in perchlorates, where our DFT code's match a calculation with all the electrons."}, "notes": ["Sites are numbered by element in the order of the structure's list, and are given only where an element's atoms differ by 0.05 e or more.", "A Bader charge is not an oxidation state: in a salt it's usually smaller, and in an alloy it also counts how the atoms share the space.", "Our own script averages the atoms' charges, and gives any maximum of the density on a bond between two like atoms of a non-metal or metalloid to those atoms.", "The remaining notes are on the crystal's structure and ground state.", "The crystal's structure is within 0.1 Å of space group R-3c.", "In our tests on oxides, the gap in r²SCAN with a U missed measured ones by 0.5 eV on average, and was about as often too wide as too narrow.", "r²SCAN+U can choose the wrong magnetic order, or give one to a crystal that really has none.", "With a U, an order of the d orbitals can distort a crystal far more than it really does."], "values": {"mean_charges_e": {"Fe": 1.72, "Si": 3.3, "O": -1.54}, "charges_of_unlike_sites_e": {"Fe1": 2.01, "Fe2": 1.53, "Fe3": 1.53, "Fe4": 1.53, "Fe5": 1.53, "Fe6": 2.01, "Fe7": 2.01, "Fe8": 1.53, "Fe9": 1.53, "Fe10": 2.01}, "mean_basin_volumes_Å3": {"Fe": 8.8, "Si": 2.8, "O": 12.5}}, "structure": {"cell": {"a": 11.749, "b": 16.626, "c": 10.156, "beta": 125.18}, "sites": [["Fe", "4a", 0, 0.0005, 0], ["Fe", "4a", 0, 0.1262, 0.7489], ["Fe", "4a", 0.0018, 0.3731, 0.253], ["Fe", "4a", 0.0626, 0.314, 0.6226], ["Fe", "4a", 0.19, 0.0632, 0.3768], ["Fe", "4a", 0.2509, 0.2501, 0.9999], ["Fe", "4a", 0.2519, 0.2495, 0.5013], ["Fe", "4a", 0.3112, 0.437, 0.6244], ["Fe", "4a", 0.4421, 0.1868, 0.3762], ["Fe", "4a", 0.4998, 0.0007, 0.5002], ["Si", "4a", 0.0613, 0.1877, 0.1251], ["Si", "4a", 0.1888, 0.4367, 0.8766], ["Si", "4a", 0.2495, 0.3759, 0.2489], ["Si", "4a", 0.2506, 0.1236, 0.7497], ["Si", "4a", 0.311, 0.0633, 0.1244], ["Si", "4a", 0.4402, 0.3133, 0.8775], ["O", "4a", 0.0016, 0.0976, 0.1177], ["O", "4a", 0.0506, 0.2588, 0.4158], ["O", "4a", 0.0838, 0.208, 0.9837], ["O", "4a", 0.0867, 0.3939, 0.1019], ["O", "4a", 0.1164, 0.4915, 0.4148], ["O", "4a", 0.1355, 0.3458, 0.8781], ["O", "4a", 0.1446, 0.0493, 0.7131], ["O", "4a", 0.1463, 0.0482, 0.9808], ["O", "4a", 0.1472, 0.4382, 0.6924], ["O", "4a", 0.1805, 0.1963, 0.7892], ["O", "4a", 0.2061, 0.1878, 0.3068], ["O", "4a", 0.2308, 0.3542, 0.3928], ["O", "4a", 0.2675, 0.1443, 0.6042], ["O", "4a", 0.2967, 0.3124, 0.6946], ["O", "4a", 0.322, 0.304, 0.211], ["O", "4a", 0.3504, 0.0613, 0.3074], ["O", "4a", 0.3535, 0.4528, 0.0191], ["O", "4a", 0.3544, 0.4509, 0.2865], ["O", "4a", 0.3653, 0.154, 0.1231], ["O", "4a", 0.3843, 0.0084, 0.5872], ["O", "4a", 0.4139, 0.1048, 0.8947], ["O", "4a", 0.417, 0.2945, 0.0187], ["O", "4a", 0.4536, 0.2399, 0.5934], ["O", "4a", 0.4985, 0.4035, 0.8822]], "relaxed_in": "r²SCAN+U (U = 2.5 eV on Fe)", "starting_structure": "a calculated one from the Materials Project"}, "ground_state": {"method": "r²SCAN+U", "program": "our DFT code", "energy_above_hull_meV_per_atom": 42, "magnetic_order": "ferrimagnetic"}, "notes_on_the_results": {"notes": ["The remaining notes are on the crystal's structure and ground state.", "The crystal's relaxation began in space group Ia-3d with 80 atoms in the primitive cell, and didn't keep that symmetry."]}, "run_times": {"this_property": ["Our DFT code, r²SCAN+U single point with Bader charges (80 atoms, 60 k-points, spin-polarised): 9.2 min on 32 vCPUs (AMD EPYC)."]}}